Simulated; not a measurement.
{"formula": "K2ClF6", "space_group": "C2/m", "property": "magnetic ground state among collinear orders", "method": {"name": "r²SCAN", "program": "dft", "known_error": "On insulators without a U in our tests, it told rightly whether a magnet has a net moment or is an antiferromagnet in 124 of 135, missed measured ordered moments by 0.4 μB on average, and gave an order to 9 of 22 that really have none. Its competing phases and elements may have used any of our builds. Put on one zero, their energies agreed within 0.13 meV per atom in nine of ten, but about one magnetic run in fifty ended in another state."}, "notes": ["The moments are spins alone, and a site's is that within a sphere whose radius is about 0.4 of its atom's shortest bond.", "A label such as F1 counts that element's sites, in the structure's order."], "caution": "Some of these results are doubtful; see the notes after them.", "values": {"magnetic_order": "antiferromagnetic", "kind_of_order_is_decided_in_this_method": true, "net_moment_μB_per_formula_unit": 0.0, "site_moments_μB": {"Cl": [0.23, -0.23], "F1": [0.27, -0.27]}, "list_of_orders": [{"order": "the ground state's order (spins opposed in all of the F1–F1 pairs at 3.64 Å, all at 3.86 Å and none of the Cl–F1 pairs at 4.11 Å)", "energy_meV_per_magnetic_atom": -1.3}, {"order": "spins opposed in all of the F1–F1 pairs at 3.64 Å, none at 3.86 Å and all of the Cl–F1 pairs at 4.11 Å", "energy_meV_per_magnetic_atom": -1.3}, {"order": "spins opposed in half of the F1–F1 pairs at 3.64 Å, half at 3.86 Å and none of the Cl–F1 pairs at 4.11 Å", "energy_meV_per_magnetic_atom": -0.7}, {"order": "parallel spins", "energy_meV_per_magnetic_atom": 0}]}, "structure": {"cell": {"a": 10.779, "b": 5.425, "c": 4.609, "beta": 89.8}, "sites": [["K", "4i", 0.3224, 0, 0.7284], ["Cl", "2a", 0, 0, 0], ["F", "4i", 0.1954, 0, 0.2316], ["F", "8j", 0.0655, 0.2356, 0.7761]], "relaxed_in": "r²SCAN", "starting_structure": "a calculated one from the Alexandria database"}, "ground_state": {"method": "r²SCAN", "program": "dft", "energy_above_hull_meV_per_atom": 38}, "notes_on_the_results": {"notes": ["By their coarse meshes of k-points, the list's energies can be several meV off.", "Spins are parallel out to 2.36 Å, and opposed in all of the F1–F1 pairs at 3.64 Å and in all at 3.86 Å. The spins form alternating (010) layers, 2.7 Å apart.", "This is the lowest state found from 14 collinear starts. The list's distances and energies, per magnetic atom, are from rougher runs with fewer k-points, on the structure relaxed from parallel spins. With the full k-points, and relaxed only where that promised a gain, this state lies 1.3 meV per magnetic atom below parallel spins. Relaxing this order promised next to no gain, so its structure is the one to which the parallel start relaxed. The list leaves out further states, from −0.7 up. The atoms that count as magnetic here are all of the Cl and 1/3 of the F.", "Where a spin is spread over several atoms, as here, the gap in r²SCAN was typically about half of HSE06's in our tests."]}}